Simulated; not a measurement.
{"formula": "CuCoTeO6", "space_group": "Pc", "property": "dielectric response", "method": {"name": "r²SCAN+U (U = 2.3 eV on Co) finite displacements for the vibrations and the Born charges, by forces and Berry phases, and HSE06 perturbation theory for the electronic permittivity, at 0 K, in its magnetic order", "program": "dft", "known_error": "In our tests of this method on magnetic insulators in which HSE06 gave a value, most of them with a U, the electronic permittivity was typically 5% from the measured one (12 crystals, whose mean errors reached 10%), and the static one typically 7% (15, many measured at room temperature, whose mean errors reached 21%)."}, "notes": ["Perturbation theory here doesn't take r²SCAN with spin, so the electronic permittivity is HSE06's, on the same structure.", "The indices and the reflectance, at normal incidence, hold well below the gap and above the vibrations, and the polarisability is by Clausius and Mossotti's relation. A single permittivity is a mean over directions, and the single index and the reflectance follow from the mean electronic permittivity. The principal indices are listed lowest first, and the birefringence is their spread.", "Tensors have x along a and y in the plane of a and b, and a Born tensor is that of the atom at its site's listed position, with a row for each direction of the field. An element's sites are numbered in the structure's order.", "The listed frequencies are harmonic, at Γ and transverse, with each degenerate set given once. Stability away from Γ wasn't calculated.", "The static permittivity is for a cell that keeps its shape, so it leaves out any part from a piezoelectric strain.", "The values leave out spin–orbit coupling.", "The remaining notes are on the crystal's structure and ground state.", "r²SCAN binds monovalent Cu in oxides too weakly against divalent Cu and the metal, by about 0.1 eV for each Cu atom in our test against measurement. So it makes Cu₂O unstable against CuO and Cu, though the real one is stable.", "r²SCAN+U can choose the wrong magnetic order, or give one to a crystal that really has none."], "caution": "Some of these results are doubtful; see the notes after them.", "values": {"static_permittivity": 12.7, "electronic_permittivity": 6.96, "ionic_permittivity": 5.74, "refractive_index": 2.64, "principal_refractive_indices": [2.556, 2.565, 2.788], "birefringence": 0.232, "reflectance_below_the_gap": 0.203, "electronic_polarisability_Å3_per_formula_unit": 14.3, "static_permittivity_tensor": [[13.0, 0, -0.3], [0, 13.4, 0], [-0.3, 0, 11.6]], "electronic_permittivity_tensor": [[6.53, 0, -0.01], [0, 6.58, 0], [-0.01, 0, 7.77]], "born_charges_e": [{"site": "Cu", "mean": 2.92, "tensor": [[2.75, 0.85, -0.01], [0.88, 2.82, -0.06], [-0.08, -0.15, 3.18]]}, {"site": "Co", "mean": 2.51, "tensor": [[2.43, 1.31, -0.07], [1.2, 2.48, 0.07], [-0.22, 0.14, 2.62]]}, {"site": "Te", "mean": 6.07, "tensor": [[6.07, 1.66, 0.02], [1.51, 6.19, 0], [-0.1, -0.1, 5.94]]}, {"site": "O1", "mean": -1.94, "tensor": [[-1.9, 0.72, 0.03], [0.72, -1.86, -0.03], [0.11, 0.1, -2.06]]}, {"site": "O2", "mean": -1.89, "tensor": [[-2.0, 0.71, -0.09], [0.96, -1.77, 0.07], [0.28, -0.27, -1.89]]}, {"site": "O3", "mean": -1.96, "tensor": [[-1.88, 0.96, 0.23], [0.95, -2.01, -0.22], [0.13, -0.03, -1.99]]}, {"site": "O4", "mean": -1.93, "tensor": [[-1.83, 0.71, 0], [0.73, -1.91, 0.04], [0.17, 0.14, -2.04]]}, {"site": "O5", "mean": -1.9, "tensor": [[-1.79, 0.91, 0.08], [0.8, -1.99, -0.11], [-0.24, 0.21, -1.92]]}, {"site": "O6", "mean": -1.88, "tensor": [[-1.86, 0.99, -0.2], [0.94, -1.95, 0.23], [-0.06, 0, -1.83]]}], "infrared_active_frequencies_cm-1": [110, 134, 134, 188, 189, 204, 216, 235, 236, 246, 254, 255, 275, 277, 279, 292, 292, 312, 312, 319, 326, 328, 336, 336, 357, 360, 382, 494, 494, 537, 538, 550, 553, 554, 559, 573, 594, 607, 607, 608, 625, 625, 635, 661, 663, 673, 684, 742, 743, 745, 759], "permittivity_that_each_adds": [0.02, 0.0, 0.0, 0.0, 0.0, 0.0, 0.0, 0.08, 0.19, 0.03, 0.31, 0.37, 0.0, 0.01, 0.02, 0.43, 0.55, 0.0, 0.01, 0.0, 0.01, 0.15, 0.56, 0.41, 0.06, 0.07, 0.0, 0.04, 0.04, 0.0, 0.0, 0.83, 0.3, 0.09, 0.0, 0.01, 0.04, 0.0, 0.0, 0.0, 0.02, 0.01, 0.0, 0.5, 0.48, 0.02, 0.0, 0.0, 0.01, 0.01, 0.0], "other_optical_frequencies_cm-1": [], "highest_polar_longitudinal_frequency_cm-1": 759}, "structure": {"cell": {"a": 4.482, "b": 4.497, "c": 9.972, "beta": 116.64}, "sites": [["Cu", "2a", 0, 0.2505, 0], ["Co", "2a", 0.3322, 0.2498, 0.3323], ["Te", "2a", 0.6652, 0.2497, 0.6666], ["O", "2a", 0.0248, 0.0517, 0.8301], ["O", "2a", 0.3016, 0.4367, 0.4981], ["O", "2a", 0.3643, 0.0587, 0.1689], ["O", "2a", 0.6264, 0.4419, 0.8304], ["O", "2a", 0.6879, 0.0583, 0.4984], ["O", "2a", 0.97, 0.442, 0.169]], "relaxed_in": "r²SCAN+U (U = 2.3 eV on Co)", "starting_structure": "a calculated one from the Alexandria database"}, "ground_state": {"method": "r²SCAN+U", "program": "dft", "energy_above_hull_meV_per_atom": 11, "magnetic_order": "antiferromagnetic"}, "notes_on_the_results": {"notes": ["Those differ slightly, which adds to the error of any difference between the runs, and can by itself fail a check.", "Of the 5.74 that the ions add to the mean permittivity, 0.83 comes from the vibration at 550 cm⁻¹ (kinetic energy 76% O and 15% Co), 0.56 from that at 336 cm⁻¹ (51% Co, 19% O, 17% Cu and 14% Te) and 0.55 from that at 292 cm⁻¹ (77% O and 18% Te). The lowest vibration that adds 0.1 or more is at 236 cm⁻¹ (64% O and 23% Te), and adds 0.19. The polar vibrations' mean frequency, weighted by what each adds and taken over inverse squares, is 352 cm⁻¹.", "The lowest optical vibration's kinetic energy is 100% O, and the highest one's 99% O.", "Where the gap without exact exchange is narrow or closed, as it is here, HSE06's electronic permittivity can be far off.", "For comparison, the crystal was relaxed again and calculated wholly in PBEsol, with a U of 3.32 eV on Co and 7 eV on Cu. Its volume there is 1.3% larger. Its gap on the k-mesh is then 0.52 eV. That gives a mean electronic permittivity of 11.63 and a static one of 22.0, with the lowest vibration at 87 cm⁻¹. That relaxation, and any run in PBEsol with phonons or Berry phases, count in this record's times, but not in its values.", "The remaining notes are on the crystal's structure and ground state.", "The crystal's structure is within 0.1 Å of space group P4_2nm.", "The crystal's relaxation began in space group P4_2nm with 18 atoms in the primitive cell, and didn't keep that symmetry.", "A non-collinear magnetic order, of which none was calculated, is likely to be lower.", "Against the structure on which the magnetic orders were first compared, the lowest one's relaxation strains the crystal by up to 1.1% and shifts atoms by up to 0.11 Å.", "The crystal has moments on Cu, which has no U, and in our tests on such compounds the gap in r²SCAN+U was typically a third of HSE06's."]}, "run_times": {"this_property": ["r²SCAN+U finite-difference Γ-point phonons with their ground state (36 atoms, 72 k-points, spin-polarised): 89 min on 16 vCPUs (Intel Xeon).", "r²SCAN+U single point with Berry-phase polarisation, 55 runs (36 atoms, 225 k-points, spin-polarised): 2.0 to 11 min each on 16 vCPUs (Intel Xeon), summing to 4.4 h.", "HSE06 single point (36 atoms, 24 k-points, spin-polarised): 66 min on 16 vCPUs (Intel Xeon).", "HSE06 DFPT permittivity and Born charges with their ground state (36 atoms, 24 k-points, further k-points of its own for the field's response, spin-polarised): 26 min on 32 vCPUs (Intel Xeon).", "PBEsol+U single point, 6 runs (36 atoms, 24 k-points, spin-polarised): 26 to 52 s each on 4 vCPUs (Intel Xeon), summing to 3.7 min.", "PBEsol+U search for the lowest filling of the orbitals (36 atoms, 8 k-points, spin-polarised, light settings): 12 min on 4 vCPUs (Intel Xeon).", "PBEsol+U relaxation (36 atoms, 60 k-points, spin-polarised, 13 steps): 1.8 min on 16 vCPUs (Intel Xeon).", "PBEsol+U single point, 4 runs (36 atoms, spin-polarised): from 3.1 min to 7.2 min (both of those: 128 k-points) on 16 vCPUs (Intel Xeon), summing to 18 min.", "PBEsol+U single point with band energies, 2 runs (36 atoms, 96 k-points, spin-polarised): 52 s (bands at 21 k-points) and 2.8 min (bands at 117 k-points) on 16 vCPUs (Intel Xeon).", "PBEsol+U DFPT Γ-point phonons, permittivity and Born charges with their ground state (36 atoms, 96 k-points, further k-points of its own for the field's response, spin-polarised): 42 min on 16 vCPUs (Intel Xeon).", "Together these used 144 vCPU-hours."]}}